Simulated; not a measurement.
{"formula": "BaSrLa4O8", "space_group": "Pmc2_1", "property": "electric field gradients and quadrupole couplings", "method": {"name": "r²SCAN", "program": "dft", "known_error": "In our tests on 74 crystals, 83 quadrupole couplings of various elements lay typically 10% from the measured ones, and within 25% four times in five, though small ones can be far off."}, "notes": ["The gradients are for atoms at rest. Vzz is the tensor's principal value of largest size. A coupling is the size of eQVzz/h, for the isotope's tabulated quadrupole moment Q (Stone, IAEA, INDC(NDS)-0833, 2021). A site's number counts its element's sites in the structure's order.", "The remaining notes are on the crystal's structure and ground state.", "The gap in r²SCAN is typically 20 to 30% too narrow, by our tests."], "caution": "Some of these results are doubtful; see the notes after them.", "values": {"sites": {"Ba": {"Vzz_1e21_V_per_m2": 4.23, "asymmetry": 0.6, "isotope": "137Ba", "quadrupole_coupling_size_MHz": 24.2, "highest_NQR_line_MHz": 12.8}, "Sr": {"Vzz_1e21_V_per_m2": 5.36, "asymmetry": 0.02, "isotope": "87Sr", "quadrupole_coupling_size_MHz": 39.5, "highest_NQR_line_MHz": 6.59}, "La1": {"Vzz_1e21_V_per_m2": 13.0, "asymmetry": 0.47, "Vzz_axis": "at 44° to its shortest bond (to O)", "isotope": "139La", "quadrupole_coupling_size_MHz": 64.8, "highest_NQR_line_MHz": 13.6}, "La2": {"Vzz_1e21_V_per_m2": 12.4, "asymmetry": 0.81, "Vzz_axis": "along b", "isotope": "139La", "quadrupole_coupling_size_MHz": 61.9, "highest_NQR_line_MHz": 12.3}, "La3": {"Vzz_1e21_V_per_m2": 8.81, "asymmetry": 0.73, "Vzz_axis": "at 52° to its shortest bond (to O)", "isotope": "139La", "quadrupole_coupling_size_MHz": 43.9, "highest_NQR_line_MHz": 8.87}, "La4": {"Vzz_1e21_V_per_m2": -17.0, "asymmetry": 0.91, "Vzz_axis": "towards a neighbouring O", "isotope": "139La", "quadrupole_coupling_size_MHz": 84.6, "highest_NQR_line_MHz": 16.5}, "O1": {"Vzz_1e21_V_per_m2": 3.01, "asymmetry": 0.68, "isotope": "17O", "quadrupole_coupling_size_MHz": 1.86, "highest_NQR_line_MHz": 0.52}, "O2": {"Vzz_1e21_V_per_m2": -0.81, "asymmetry": 0.73, "isotope": "17O", "quadrupole_coupling_size_MHz": 0.501, "highest_NQR_line_MHz": 0.138}, "O3": {"Vzz_1e21_V_per_m2": -1.25, "asymmetry": 0.69, "isotope": "17O", "quadrupole_coupling_size_MHz": 0.774, "highest_NQR_line_MHz": 0.216}, "O4": {"Vzz_1e21_V_per_m2": -2.37, "asymmetry": 0.4, "isotope": "17O", "quadrupole_coupling_size_MHz": 1.47, "highest_NQR_line_MHz": 0.428}, "O5": {"Vzz_1e21_V_per_m2": -1.84, "asymmetry": 0.63, "isotope": "17O", "quadrupole_coupling_size_MHz": 1.14, "highest_NQR_line_MHz": 0.321}, "O6": {"Vzz_1e21_V_per_m2": -1.62, "asymmetry": 0.28, "isotope": "17O", "quadrupole_coupling_size_MHz": 1.0, "highest_NQR_line_MHz": 0.297}, "O7": {"Vzz_1e21_V_per_m2": -0.77, "asymmetry": 0.6, "isotope": "17O", "quadrupole_coupling_size_MHz": 0.478, "highest_NQR_line_MHz": 0.135}, "O8": {"Vzz_1e21_V_per_m2": 2.91, "asymmetry": 0.45, "isotope": "17O", "quadrupole_coupling_size_MHz": 1.8, "highest_NQR_line_MHz": 0.521}}}, "structure": {"cell": {"a": 3.682, "b": 12.529, "c": 10.516}, "sites": [["Ba", "2a", 0, 0.1042, 0], ["Sr", "2b", 0.5, 0.3924, 0.4954], ["La", "2a", 0, 0.146, 0.3376], ["La", "2a", 0, 0.368, 0.8121], ["La", "2b", 0.5, 0.1331, 0.674], ["La", "2b", 0.5, 0.366, 0.1543], ["O", "2a", 0, 0.0294, 0.7373], ["O", "2a", 0, 0.2623, 0.6017], ["O", "2a", 0, 0.3404, 0.3142], ["O", "2a", 0, 0.4395, 0.0216], ["O", "2b", 0.5, 0.0677, 0.4621], ["O", "2b", 0.5, 0.177, 0.1829], ["O", "2b", 0.5, 0.2376, 0.8757], ["O", "2b", 0.5, 0.4556, 0.7273]], "relaxed_in": "r²SCAN", "starting_structure": "a calculated one from the Materials Project"}, "ground_state": {"method": "r²SCAN", "program": "dft", "energy_above_hull_meV_per_atom": 24, "magnetic_order": "none"}, "notes_on_the_results": {"notes": ["Where the asymmetry is near 1, Vzz's sign and axis say little."]}, "run_times": {"this_property": ["r²SCAN single point with electric field gradients (28 atoms, 90 k-points): 20 s on 16 vCPUs (AMD EPYC)."]}}